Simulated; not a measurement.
{"property": "binding of a point defect to a dislocation", "host": "SiC", "host_structure": "4H", "dislocation": "basal 90° Shockley partial", "burgers_vector": "1/3⟨1-100⟩, 1.78 Å long", "line": "⟨11-20⟩", "glide_plane": "(0001)", "core": "C core", "form": "glide set, with the double-period reconstruction", "defect": "Si in place of C", "series": ["Substitutes for C, and its vacancy, at the basal 90° Shockley partial (C core; double period) in 4H-SiC, by defect", "Si in place of C at the dislocations of 4H-SiC, by dislocation"], "definition": "The defect's energy in the perfect crystal less that at its best place found at the core, each over the same cell without it, so that a positive value means attraction. The defect is defined by the atoms added and removed, and may take any shape. The main value has the Fermi level at the middle of each method's own gap, and on each side the charge that HSE06 makes stable there, among those found. The cores' own bands keep their filling.", "cell": "A periodic cell of 896 atoms, 12.3 Å long along the line, has two straight dislocations of opposite sign, joined by a ribbon of single Shockley stacking fault. Each lies 19 Å from the nearest other, and the cell was strained to cancel its mean stress, except along the line. The two cores are chemically unlike. One dislocation takes the defect.", "method": "Plane-wave PAW DFT in our DFT code, at 0 K, with no vibrations or spin–orbit coupling. Every run has a cutoff of 330 eV (the middle of its fade, and below the program's default for many elements) and Gaussian smearing of 0.01 eV. r²SCAN relaxed the structures, at its own lattice. The values in HSE06 and a dielectric-dependent r²SCAN hybrid (15.1% exact exchange, which is 1/ε∞ in r²SCAN) are single points on those. Each supercell's energy follows our DFT code's search for lower electronic states, magnetic ones included. The reference is a perfect supercell of 896 atoms with the same length along the line. Forces are under 0.02 eV/Å, at the k-point (¼, ¼, ¼). Charged cells have Kumagai and Oba's correction, with r²SCAN's static permittivity (a mean of 10.0), and the two cells are aligned by the potential at the atoms farthest from the cores. A charge counts only where our own test finds its carriers bound to the defect, and not spread through the cell or along a core. A carrier that only a hybrid's own relaxation would trap is missed.", "search": "At the core the learned potential PET-MAD made 66 relaxations, from unlike sites and from random leaps. At each charge of the main search another learned potential relaxed 46 starts. DFT relaxed 26 structures: the lowest of those and some sites picked for their strain or bonding, and at other charges its own lowest and some with a bond opened. The perfect crystal was searched likewise, with 10 in DFT.", "known_errors": "This kind of calculation missed its small check against measurements. In Si, r²SCAN binds neutral O 44% and neutral B 90% more strongly than measured, and neutral Au 53% more weakly, though measurements average over sites. A weaker check of sites, mostly against images of nitride alloys, passed with 9 of 10: in eight cases in GaN, AlN and diamond (four from one experiment) r²SCAN puts the solute on the observed side of the core, as its size alone would, and in GaN it picks the dislocation that gathers more Al, but not the one that gathers more Mg. Binding energies in other hosts, and the charge levels, are unchecked. In 15 repeats, a cell with 1.8 times the atoms changed r²SCAN's binding by 0.025 eV (3%) on average, and by up to 0.08 eV (20%) for a charged dopant in GaAs. In 5, a longer line changed it by 0.016 eV (1%) on average. In 29 random cases, two searches from different seeds, one twice as wide and neither with exchanges of atoms, gave main values within 0.05 eV in 25. For a vacancy and an interstitial in SiC they differed by 0.6 and 0.7 eV (19 and 66%). In 6 cases the energy at some charge differed by over 0.1 eV, so the other charges and the levels are less sure. On 67 bindings in 14 semiconductors, r²SCAN in VASP differed by 0.024 eV (2%) on average, and at most by 0.18 eV (43%), for Cu in InP. That leaves out five in which VASP ended in another spin state, and those in which it gave no value. In 58 tests of r²SCAN, PBEsol and RPBE on small cells, these settings gave forces within 0.5% of those at 600 eV with the default cores.", "charge": {"at_the_core": 0, "in_the_perfect_crystal": 0}, "binding_energy_eV": {"r²SCAN": 3.06, "HSE06": 3.05, "dielectric-dependent r²SCAN hybrid": 3.12}, "agreement": "All find attraction. They span 0.07 eV, or 2% of their mean size.", "by_charge": {"+2": {"r²SCAN at the core": "2 C + 1 Si at 1.83–2.12 Å, 0.0 μB", "r²SCAN in the perfect crystal": "leaves holes in a band"}, "+1": {"r²SCAN at the core": "1 C + 1 Si at 1.82–2.14 Å, 1.0 μB", "r²SCAN in the perfect crystal": "4 Si at 2.16–2.21 Å, 1.0 μB", "binding_eV": {"r²SCAN": 3.51, "HSE06": 3.59}}, "0": {"r²SCAN at the core": "1 C + 3 Si at 1.86–2.24 Å, 0.0 μB", "r²SCAN in the perfect crystal": "4 Si at 2.15 Å, 0.0 μB", "binding_eV": {"r²SCAN": 3.06, "HSE06": 3.05}}, "−1": {"r²SCAN at the core": "1 C + 3 Si at 1.87–2.24 Å, 1.0 μB, but not stable while the clean core is neutral, so the core itself may hold these carriers", "r²SCAN in the perfect crystal": "not calculated"}, "−2": {"r²SCAN at the core": "1 C + 3 Si at 1.88–2.24 Å, 0.0 μB, but not stable while the clean core is neutral, so the core itself may hold these carriers", "r²SCAN in the perfect crystal": "leaves electrons in a band"}}, "charge_levels": {"about": "Transitions between the charges that count, in eV above the perfect crystal's valence edge, so with no shallow, hydrogen-like ones. HSE06 has only the charges that r²SCAN makes stable in or near its gap, at the core or in the crystal. The core's are given only within the window in which the clean core stays neutral, as judged by the clean array's bands and by opening a bond to trap two carriers.", "r²SCAN": {"crystal's_gap": 2.61, "in_the_perfect_crystal": {"+1/0": 0.07}, "window": [0.48, 2.4], "at_the_core": {"+1/0": 0.52}, "binding_eV_with_the_Fermi_level_at_the_window's_ends": [3.1, 3.06]}, "HSE06": {"crystal's_gap": 3.14, "in_the_perfect_crystal": {"+1/0": 0.29}, "window": [0.49, 2.91], "at_the_core": {"+2/+1": 0.65, "+1/0": 0.83}, "binding_eV_with_the_Fermi_level_at_the_window's_ends": [3.55, 3.05]}}, "by_place": {"about": "r²SCAN's binding at each unlike place that it relaxed, with the charge 0 there and in the perfect crystal. The crystal has hexagonal and cubic sites, and the reference is the lower, so a place of the other sort includes their difference.", "columns": ["x from the core's middle (Å)", "y", "the clean site's volume (% over the crystal's)", "nearest atoms", "binding (eV)"], "rows": [[-0.7, 0.0, -5.6, "1 C + 3 Si at 1.86–2.24 Å", 3.06], [0.7, -0.1, -4.7, "1 C + 3 Si at 1.86–2.24 Å", 2.96], [-2.0, 0.0, -1.1, "1 C + 3 Si at 1.89–2.24 Å", 2.55], [0.0, 2.5, 7.7, "4 Si at 2.17–2.21 Å", 1.57], [-6.2, 10.2, 0.0, "4 Si at 2.15–2.16 Å", 0.24, "between the dislocations"], [1.8, -2.7, -7.0, "4 Si at 2.10–2.12 Å", -1.72]]}, "structures_in_r²SCAN": {"about": "Of the main states. Atoms are given in Å from the guest, with z along the line, and at the core y normal to (0001). The crystal's nearest neighbours are 1.89 Å apart. A Löwdin charge depends on its basis, and suits only a comparison of the two places.", "clean_core": {"period_ang": 6.16, "in_6.16_ang_of_line": {"rings_of_3_4_5_or_7_atoms": {"5": 4, "7": 8}, "atoms_without_their_four_usual_neighbours": {"C bonded to 1 C and 3 Si": 4}}, "shortest_and_longest_bonds_ang": {"Si–C": [1.82, 2.0], "C–C": [1.68, 1.69]}, "least_and_greatest_bond_angle_deg": [92, 136]}, "at_the_core": {"ang_from_the_core's_middle": 0.7, "side": "level with its middle", "clean_site's_Voronoi_volume_percent_over_the_crystal's": -5.6, "clean_site's_neighbours": {"C": 1, "Si": 3}, "electron's_potential_energy_at_the_clean_site_over_the_far_atoms'_eV": -0.82, "nearest_atoms": "1 C + 3 Si at 1.86–2.24 Å", "ang_off_its_site": 0.15, "host_atoms_that_moved_over_0.3_bonds": 0, "Lowdin_charge_e": 0.24, "moment_added_to_the_cell_muB": 0.0, "atoms": ["Si 0.00 0.00 0.00", "C -1.70 -0.07 -0.73", "Si 1.39 0.74 -1.45", "Si 0.16 0.79 2.08", "Si 0.66 -2.06 0.59", "Si -2.48 0.70 0.77", "C -0.13 -2.58 -1.03", "Si -1.85 -1.92 -0.87", "C -1.61 0.05 2.31", "C 0.82 2.60 -1.01", "C 3.04 0.03 -0.84", "Si -0.23 3.16 0.60", "Si 0.81 -1.91 -2.57", "Si -2.36 0.70 -2.31"]}, "in_the_perfect_crystal": {"nearest_atoms": "4 Si at 2.15 Å", "ang_off_its_site": 0.02, "host_atoms_that_moved_over_0.3_bonds": 0, "Lowdin_charge_e": -0.21, "moment_added_to_the_cell_muB": 0.0, "relaxation_volume_from_the_cell's_pressure_ang3": 15.7, "atoms": ["Si 0.00 0.00 0.00", "Si -1.02 0.74 1.74", "Si -1.02 0.74 -1.74", "Si 0.00 -2.15 0.00", "Si 2.02 0.74 0.00", "C 0.91 -2.56 1.58", "C 0.91 -2.56 -1.58", "C 0.00 0.02 -3.15", "C 0.00 0.02 3.15", "C -1.83 -2.56 0.00", "Si 0.00 3.16 0.00", "C 2.74 0.02 -1.58", "C 2.74 0.02 1.58", "C -2.74 0.02 -1.58", "C -2.74 0.02 1.58", "C 1.82 2.61 0.00", "C -0.92 2.61 1.58", "C -0.92 2.61 -1.58"]}}, "run_times": ["r²SCAN relaxation of the host alone in the dipole's cell, with a search for lower electronic states, in our DFT code (896 atoms): 516 s on 32 vCPUs (AMD EPYC).", "a search of a defect's sites and shapes, with the learned potential PET-MAD, 2 runs (896 atoms): 353 to 400 s each on 16 vCPUs (AMD EPYC).", "r²SCAN relaxation of the defect in the dipole's cell, with a search for lower electronic states, in our DFT code, 26 runs (896 atoms): 32 to 300 s each on one H100.", "relaxations with a learned potential, and not DFT, 9 runs (896 atoms): 8 to 20 s each on one shared H100.", "r²SCAN relaxation of the host after the guest has left, in the dipole's cell, with a search for lower electronic states, in our DFT code, 3 runs (896 atoms): 36 to 42 s each on one H100.", "HSE06 single point of the defect in the dipole's cell, with a search for lower electronic states, in our DFT code, 5 runs (896 atoms): 62 to 74 s each on one H100.", "HSE06 single point of the host alone in the dipole's cell, with a search for lower electronic states, in our DFT code (896 atoms): 58 s on one H200.", "r²SCAN relaxation of carriers that the clean core traps, in the dipole's cell, with a search for lower electronic states, in our DFT code, 2 runs (896 atoms): 707 to 1,144 s each on 32 vCPUs (AMD EPYC).", "HSE06 single point of carriers that the clean core traps, in the dipole's cell, with a search for lower electronic states, in our DFT code (896 atoms): 91 s on one H200.", "dielectric-dependent r²SCAN hybrid single point of the defect in the dipole's cell, with a search for lower electronic states, in our DFT code (896 atoms): 85 s on one H100.", "dielectric-dependent r²SCAN hybrid single point of the host alone in the dipole's cell, with a search for lower electronic states, in our DFT code (896 atoms): 86 s on one H100.", "r²SCAN relaxation of the host alone in the perfect supercell, with a search for lower electronic states, in our DFT code (896 atoms): 455 s on 32 vCPUs (AMD EPYC).", "r²SCAN relaxation of the defect in the perfect supercell, with a search for lower electronic states, in our DFT code, 10 runs (896 atoms): 30 to 214 s each on one H100.", "HSE06 single point of the defect in the perfect supercell, with a search for lower electronic states, in our DFT code, 2 runs (896 atoms): 68 to 79 s each on one H100.", "HSE06 single point of the host alone in the perfect supercell, with a search for lower electronic states, in our DFT code (896 atoms): 61 s on one H200.", "dielectric-dependent r²SCAN hybrid single point of the defect in the perfect supercell, with a search for lower electronic states, in our DFT code (896 atoms): 86 s on one H100.", "dielectric-dependent r²SCAN hybrid single point of the host alone in the perfect supercell, with a search for lower electronic states, in our DFT code (896 atoms): 88 s on one H100."]}